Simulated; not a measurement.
{"formula": "KAg2Cl3", "space_group": "Cmcm", "property": "refractive index and optical absorption", "method": {"name": "r²SCAN+rVV10 by independent particles, moved to HSE06's gap, without excitons, local fields, phonons or spin–orbit coupling", "program": "dft", "known_error": "In our tests on 54 crystals with direct gaps over 1.2 eV, it missed the refractive index measured below the gap by 3% on average, while Abbe numbers were about a quarter too high, and absorption near the edge was often only half the measured."}, "notes": ["The onsets share the error of HSE06's gap. In our tests on 80 compounds of Cu or Ag, HSE06 missed the measured gap by 0.35 eV on average, and was usually too narrow.", "The remaining notes are on the crystal's structure and ground state.", "r²SCAN+rVV10 puts Cu's and Ag's filled d levels too high, so such a compound's gap is typically 1 to 2 eV too narrow, and can close."], "values": {"refractive_index_at_long_wavelengths": 1.76, "electronic_permittivity": 3.08, "refractive_index_at_589_nm": 1.79, "refractive_index_at_589_nm_by_polarisation": {"along a": 1.76, "along b": 1.83, "along c": 1.78}, "birefringence_at_long_wavelengths": 0.066, "birefringence_at_589_nm": 0.072, "abbe_number": 29, "onset_of_direct_absorption_at_1_per_μm_eV": 3.72, "onset_above_band_gap_eV": 0.4, "onset_of_direct_absorption_at_10_per_μm_eV": 5.11, "direct_absorption_at_589_nm_per_μm": 0, "efficiency_of_an_ideal_solar_cell_0.5_μm_thick_by_direct_absorption_percent": 0.5}, "structure": {"cell": {"a": 12.824, "b": 8.761, "c": 5.927}, "sites": [["K", "4c", 0, 0.1632, 0.25], ["Ag", "8g", 0.1723, 0.6529, 0.25], ["Cl", "4c", 0, 0.8099, 0.25], ["Cl", "8g", 0.1888, 0.366, 0.25]], "relaxed_in": "r²SCAN+rVV10", "starting_structure": "a calculated one from the Alexandria database"}, "ground_state": {"method": "r²SCAN+rVV10", "program": "dft", "energy_above_hull_meV_per_atom": 84, "magnetic_order": "none"}, "notes_on_the_results": {"notes": ["Every transition is moved up by 1.09 eV, which makes the least direct gap 3.58 eV, as in HSE06. The band gap in HSE06 is 3.32 eV, and without phonons nothing is absorbed between the two.", "The transition across r²SCAN+rVV10's least direct gap, at Γ, is weak: its Kane energy 2|p|²/m is 0.71 eV, as a mean over polarisations (2.1 along a, 0.00 along b and 0.00 along c). The first transition at that point whose mean Kane energy is 1 eV or more lies 1.68 eV higher.", "Some polarisation reaches 1 per μm at 3.60 eV, and at 4.41 eV all of them do, a spread of 0.81 eV. By axis, it is first reached at 3.60 eV along a, 3.91 eV along b and 4.41 eV along c.", "Up to 11 eV, the mean ε₂, smoothed by 0.1 eV, has a peak of 3.6 at 9.7 eV.", "The remaining notes are on the crystal's structure and ground state.", "The crystal's relaxation began in space group Cmc2_1 with 12 atoms in the primitive cell, and ended within 0.03 Å of the higher symmetry of space group Cmcm."]}, "run_times": {"this_property": ["HSE06 single point with band energies (12 atoms, 36 k-points, bands at 2 k-points): 47 s on 16 vCPUs (AMD EPYC).", "r²SCAN+rVV10 single point with independent-particle optics (12 atoms, 75 k-points, 128 bands, k·p interpolation between the k-points): 2.2 min on 4 vCPUs (Intel Xeon).", "r²SCAN+rVV10 single point with independent-particle optics (12 atoms, 75 k-points, 1 k-point for the optics, 23 empty bands): 52 s on 4 vCPUs (Intel Xeon).", "Together these used 25 vCPU-minutes."]}}